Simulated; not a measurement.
{"formula": "Ba2Sr2Bi2S", "space_group": "I4/mmm", "property": "lattice thermal conductivity", "of": {"temperature_K": 300}, "method": {"name": "harmonic phonons by finite displacements in r²SCAN+rVV10", "program": "Our DFT code for the forces and phonopy 4.13 for the interpolation, with our own scripts for the force constants and sums", "known_error": "In our tests of r²SCAN, 11 of 136 crystals with a measured structure had an imaginary mode, and in 7 crystals whose lowest mode was at 20i to 73i cm⁻¹, VASP's lay within 9 cm⁻¹ of it."}, "notes": ["Wavevectors q are in the reciprocal axes of the conventional cell.", "The vibrations are calculated without spin–orbit coupling, which can shift them with such heavy atoms.", "The remaining notes are on the crystal's structure and ground state.", "The ground state's two gaps alone don't show whether spin–orbit coupling has inverted the bands.", "Without spin–orbit coupling, the gap in r²SCAN+rVV10 of a compound of Pb, Bi or Po can be far wider than the real one, as it is in PbTe and Bi₂Te₃.", "With spin–orbit coupling a gap in r²SCAN+rVV10 is usually too narrow, unless the bands are inverted, so it needn't be nearer the real one than the gap without."], "structure": {"cell": {"a": 5.515, "c": 18.292}, "sites": [["Ba", "4e", 0, 0, 0.1749], ["Sr", "4c", 0, 0.5, 0], ["Bi", "4e", 0, 0, 0.3694], ["S", "2a", 0, 0, 0]], "relaxed_in": "r²SCAN+rVV10", "starting_structure": "a calculated one from the Alexandria database"}, "values": {"conductivity_W_per_m_K": null}, "ground_state": {"method": "r²SCAN+rVV10", "program": "our DFT code", "energy_above_hull_meV_per_atom": 17, "magnetic_order": "none"}, "notes_on_the_results": {"notes": ["No conductivity was calculated, since the Boltzmann equation needs every phonon to be real.", "There are imaginary modes at 1 of the 4 wavevectors that were calculated. The lowest calculated mode is 30i cm⁻¹ at q = (1/2, 1/2, 0). It has 100% of its kinetic energy on Sr, and moves the atoms mostly perpendicular to c. Sr moves furthest. So the crystal would distort at 0 K, unless zero-point motion prevents it. Heat can make such a structure stable, which harmonic phonons can't show."]}, "run_times": {"this_property": ["Our DFT code, r²SCAN+rVV10 single point (7 atoms, 256 k-points): 18 s on 4 vCPUs (AMD EPYC).", "Our DFT code, r²SCAN+rVV10 single point, 24 runs: from 10 s (7 atoms, 256 k-points) to 40 s (14 atoms, 128 k-points) on 16 vCPUs (AMD EPYC), summing to 11 min.", "Our DFT code, r²SCAN DFPT permittivity and Born charges with their ground state (7 atoms, 100 k-points, 600-point k-mesh for the density and further k-points of its own for the field's response): 72 s on 16 vCPUs (AMD EPYC).", "phonopy, phonon spectrum and thermal properties from given force constants (7 atoms): 1 s on 4 vCPUs (AMD EPYC).", "phonopy, phonon density of states from given force constants (7 atoms): 1 s on 4 vCPUs (AMD EPYC).", "Together these used 3.3 vCPU-hours."]}}